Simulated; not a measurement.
{"formula": "Cu2MoS4", "space_group": "P-42m", "property": "point defect", "of": {"defect": "Nb on Mo's site"}, "method": {"name": "r²SCAN+rVV10 supercell at one k-point, searched from several starting structures in PBEsol, corrected for its size, and set against HSE06's band edges", "program": "VASP 6.6.1, with our DFT code for the band edges and the permittivity, and pydefect 0.10.1 for the correction", "known_error": "Twenty-four acceptors' levels were 0.26 eV from measured ones on average, and mostly too deep; formation energies were 0.5 eV off for Schottky and Frenkel pairs, nearly all in halides, and a like calculation of neutral oxygen vacancies was 0.8 eV off."}, "notes": ["Charges from +1 to −1 were calculated, in a supercell of 56 atoms whose images lie 10.7 Å apart. There, at one mean-value k-point, away from Γ, VASP relaxed nine defect structures with PBEsol, and then, with r²SCAN+rVV10, the best at each charge that the defect held. A relaxation stops, often at its first step in the second functional, once it is predicted to gain under 4 meV more in the first or 8 meV in the second, and that gain is counted. One that runs out of steps may have up to 50 meV left. The size correction (after Kumagai and Oba) uses a static permittivity of 5.0 to 7.7 by axis.", "Where Nb has a partly filled d or f shell, its levels are less sure, since r²SCAN misplaces such a shell.", "The remaining notes are on the crystal's structure and ground state.", "r²SCAN+rVV10 puts Cu's and Ag's filled d levels too high, so such a compound's gap is typically 0.6 to 1.1 eV too narrow, and can close."], "caution": "Some of these results are doubtful; see the notes after them.", "structure": {"cell": {"a": 5.36, "c": 5.166}, "sites": [["Cu", "2e", 0.5, 0, 0], ["Mo", "1a", 0, 0, 0], ["S", "4n", 0.2404, 0.2404, 0.2494]], "relaxed_in": "r²SCAN+rVV10", "starting_structure": "a calculated one from the Alexandria database"}, "values": {"host_band_gap_eV": 1.83, "stable_charges": [0, -1], "transition_levels": [{"charges": "0/-1", "above_valence_band_eV": 0.76, "below_conduction_band_eV": 1.07}], "formation_energy_with_fermi_level_at_valence_band_top_eV": {"0": 0.57, "-1": 1.33}, "formation_energy_with_fermi_level_in_mid_gap_eV": 0.42, "growth_for_these_energies": {"favours_the_defect": "most", "chemical_potentials_from_elements_at_0_K_eV": {"Nb": -3.66, "Mo": -2.74}, "in_equilibrium_with": ["the phases into which the crystal would decompose, in its place", "solid MoS₂ from the Materials Project", "solid CuS from our own calculations", "solid CuNbS₃ (structure by analogy)"]}, "unpaired_electrons": {"0": 1, "-1": 0}}, "ground_state": {"method": "r²SCAN+rVV10", "program": "our DFT code", "energy_above_hull_meV_per_atom": 75, "magnetic_order": "none"}, "notes_on_the_results": {"notes": ["Aligned by the mean electrostatic potential, HSE06's valence-band top lies 0.49 eV below r²SCAN+rVV10's, and its conduction-band bottom 0.18 eV above r²SCAN+rVV10's, whose gap is 1.16 eV with the supercell's settings. Unless it is said below, a deep level stays put while those edges move, so its depth changes by that edge's shift.", "At a charge of −1, it has 4 S at 2.31 Å and 4 Cu at 2.71 Å, where Mo had 4 S at 2.23 Å and 4 Cu at 2.68 Å. At a charge of 0, with one unpaired electron and 44% of the atoms' spin on two S and four Cu, it has 4 S at 2.31 Å and 4 Cu at 2.71 Å, where Mo had 4 S at 2.23 Å and 4 Cu at 2.68 Å.", "These energies put the crystal 75 meV per atom above its competing phases of other formulas, so it is taken as level with them, which narrows the chemical potentials' range or fixes them.", "The following capture's numbers are only for information, and aren't settled, since its level may in truth be shallow. At a charge of 0 the defect can capture an electron from the conduction-band bottom, which frees 1.07 eV. The atoms then move, by 0.9 amu^½ Å in mass-weighted distance, and give 0.04 eV to phonons, so the emission peaks at 1.03 eV. They relax too little within the cell for the phonons' energy to be told from noise, but by a classical estimate the band is 0.11 eV wide at half its height at 300 K. As it came, that energy is 31 meV, for a Huang–Rhys factor of 1.2, which is only for information. The two states' parabolas cross 6.9 eV up, which is the classical barrier to capture without light. Any error in HSE06's gap passes into these energies.", "These further numbers aren't settled. At a charge of 0 the search for a trapped hole found one that is bound by 0.61 eV, but only 11% of it lies on its leading atom. The distortion that traps the hole costs 0.06 eV, so that its light would peak at 1.16 eV.", "These numbers aren't settled, and are only for information. With the Fermi level at the valence-band top, the formation energy came out at 1.33 eV at a charge of +1.", "With the Fermi level less than 0.49 eV below the conduction-band bottom its energy is below zero, so it would form until it had pushed the Fermi level back. No growth is in equilibrium with so unstable a crystal. Its own atoms' chemical potentials are on average 0.08 eV higher than those that are used, and one element's may be many times that, which would shift the formation energies, but not the levels.", "The depth of the level (0/−1) is nearly all the valence-band top's move to HSE06's and the size correction, so it may in truth be shallow. Only the nearest neighbours are listed, so longer bonds may be left out.", "The remaining notes are on the crystal's structure and ground state.", "Another structure of this formula, one built by analogy with a form of Cu₂WS₄, in space group I-42m, lies 7 meV per atom below the crystal."]}, "run_times": {"this_property": ["Our DFT code, r²SCAN single point, 2 runs (7 atoms): 6 s (54 k-points) and 12 s (250 k-points) on 4 vCPUs (AMD EPYC).", "Our DFT code, r²SCAN single point with band energies, 2 runs (7 atoms, 54 k-points): 8 s (bands at 62 k-points) and 10 s (bands at 24 k-points) on 4 vCPUs (AMD EPYC).", "Our DFT code, HSE06 single point with band energies (7 atoms, 108 k-points, bands at 7 k-points): 61 s on 16 vCPUs (AMD EPYC).", "Our DFT code, r²SCAN single point with band energies (7 atoms, 128 k-points, bands at 4 k-points): 7 s on 4 vCPUs (Intel Xeon).", "Our DFT code, r²SCAN DFPT Γ-point phonons, permittivity and Born charges with their ground state (7 atoms, 96 k-points, further k-points of its own for the field's response): 15 s on 16 vCPUs (AMD EPYC).", "pydefect, finite-size charge corrections, 17 runs: 2 to 3 s each on 4 vCPUs (AMD EPYC), summing to 41 s.", "Its runs, timed or not, include those on the perfect crystal, and any on an element, but not those behind its hull of competing phases."]}}